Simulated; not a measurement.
{"title": "Br₂ breaking the last Ge–Si back bond of (*Si)GeBr₃, on Si(111), with one H on each top Si atom", "sort": "cleavage of the last back bond", "process": "chemical etching, by neutral molecules or atoms in a vacuum, with no ions, light or solvent", "equation": "(*Si)GeBr₃ + Br₂(g) → *SiBr + GeBr₄(g)", "notation": "A star marks an atom that is bound to the rest of the solid, a dot a dangling bond, and (g) one molecule or atom in the gas.", "surface": "Si(111), with one H on each top Si atom. In place of one H, a further Ge atom with Br, Br and Br was bound to the surface.", "molecules": ["Br₂, bromine"], "series": [{"series": "A molecule breaks one of a surface atom's bonds (the proton's relay: none; the surface: Si(111), with one H on each top Si atom; the site: 1; the bond: to *Si (a back bond); the atom's end groups: Br₃; the atom's bonds to the solid: 1; the added atom: Ge)", "what_changes": "the etchant", "here": "Br₂"}, {"series": "A molecule breaks one of a surface atom's bonds (the etchant: X₂; the proton's relay: none; the surface: Si(111), with one H on each top Si atom; the site: 1; the bond: to *Si (a back bond); the atom's end groups: X₃; the atom's bonds to the solid: 1; the added atom: Ge)", "what_changes": "the halogen X", "here": "Br"}], "method": {"slab": "The slab was cut from the bulk crystal, with 3 bilayers and an H-capped back. The lowest bilayer and its H are held. For this record DFT relaxed all but the 27 held atoms of the slab's 75 (GeSi₅₄H₁₇Br₃), in a periodic cell of 11.53 by 11.53 Å at 120° (1.15 nm²) that is 27.5 Å high. The cell's sides and the held atoms' places were set beforehand, with our DFT code, another plane-wave PAW code.", "dft": "Plane-wave PAW DFT in VASP 6.6.1, with a cutoff of 500 eV, a 2×2 mesh of k-points shifted from Γ by 0.5 and 0.5 of a step, Gaussian smearing of 0.01 eV and a dipole correction. Each gas is one molecule in a box, at the same cutoff. The PAW datasets are VASP's Br_GW, Ge_d, H_GW and Si, whose projectors are applied in real space on slabs. Structures were converged on r²SCAN+rVV10's own forces, to 0.03 eV/Å unless a doubt says otherwise, by our optimiser, in which a learned potential only chooses the next point. Each energy is then a single point from a fresh start, with its total moment held at a whole number. Where a closed shell on a slab had orbitals that polarise easily, or a narrow gap, a start with opposed moments was tried too, and a triplet if that won, if the gap was narrow or, in r²SCAN+rVV10, if one atom had filled and empty levels close together. A molecule with a small gap was tried at other total moments. Other methods began from r²SCAN+rVV10's moments, and on a slab kept an open shell's total. The lowest state is given, and that search can miss a lower one. The values in HSE06-D3(BJ), rev-vdW-DF2 and RPBE are such single points on r²SCAN+rVV10's structures, and not those methods' own minima or saddles. RPBE has no dispersion term, so can put a state that dispersion binds, as it does a large adsorbed molecule, far too high. Short launches in RPBE start each run, seed its spins, and print the charges of r²SCAN+rVV10's orbitals, which they then hold still. Their energies and forces, of which VASP can warn, aren't used. HSE06's exact exchange is on VASP's coarser grid (PRECFOCK = Fast), which by an estimate puts about 1% of such cases off by 0.02 to 0.05 eV, or over 10% of a small value.", "search": "Paths were searched with the potential PET-MAD (PET-MAD-S 1.6, learned from r²SCAN without spin), with D3(BJ) added. From 1 choice of reacting atoms it relaxed 99 poses with the bonds half made, tried to climb from 6 of them to saddles, and drove the bonds from 26 other starts, and found 2 paths, repeats included. One of the lowest paths was then tried in DFT. A path, or another reaction altogether, may exist. Beside those counts, a second search from 26 new starts, with another learned potential, offered DFT no further path. Paths that begin after some other reaction were refused. The lowest product was also sought by a second search, from new starts. A further try sought open lines along which to lead the etchant to the bond, but none looked promising in PET-MAD, so DFT followed none.", "zero_point_terms": "They are harmonic, from the vibrations of 14 atoms at and around the reacting bonds, with all the others held. DFT's are from central differences of 0.03 Å, which soften the turning of an X–H, so that a free H₂'s or HF's reads up to about 200i cm⁻¹. "}, "known_errors": ["Where 17 saddles from the same search were set against experiments, mostly for small molecules on silicon and metals, r²SCAN+rVV10's energy from the gas was off by 0.38 eV on average (70% of their mean size), and too low in 16. Against seven measured activation energies of eliminations from silanes, halodisilanes and germanes in the gas, r²SCAN+rVV10 with zero-point terms was off by 0.18 eV on average (8%), and missed our mark on the changes between like reactions (0.28 eV off, or about 100% of their mean size). On those molecules ωB97M-V (7%) and CCSD(T) (5%) met our marks. The highest step of one atom's removal didn't predict the measured activation energies of eight whole etches of Si and SiO₂, and missed our mark. Three of those, all by halogens or their atoms, had a stage for which no path to a stable product was found, and the other five were off by 0.8 eV on average (about 80%). These checks, and any counts of repeated searches, are from calculations in our DFT code, another code. The quickest 26 of 28 steps that were searched afresh in both codes had the same sort of outcome, though in one a search found only a part of the path. Their r²SCAN+rVV10 barriers and other energies differed by a mean 0.018 eV (under 2%), and by at most 0.05 eV but for two reaction energies (0.13 and 0.28 eV), whose searches probably found different products. The other 2 weren't compared.", "In a random 44 steps with a whole barrier, a harder search from another seed moved that by a mean 0.04 eV (3%), and lowered no highest saddle by over 0.05 eV, but in two it found only a barrier 0.3 or 0.5 eV (5 or 48%) higher. Of eight with a partial or stray path, it lowered one by 1.05 eV (75% of those barriers' mean). Of 11 with no barrier, it gave a saddle in one. ", "Energies are electronic ones, extrapolated to no smearing, with no zero-point, thermal or entropy terms and no spin–orbit coupling. They hold for this slab and coverage, and the slab's size wasn't varied for this case."], "doubts": ["In this step both of the molecule's halves form new bonds. A step in which one atom is taken and the rest escapes as a radical wasn't searched, and may be easier."], "reacting_bonds": {"mechanism_searched": "The reacting Ge atom gains Br, and the Si atom from which it parts gains Br.", "where_the_product's_search_began": "directly", "bonds_to_form": ["Ge72–Br76", "Si46–Br77"], "bonds_to_break": ["Br76–Br77", "Ge72–Si46"]}, "outcome": "No path for this step was found, so the barrier is unknown. The search ended thus: “It reacted in another way first.” The product is the lowest that a separate search with the potential found, relaxed by DFT.", "values": [{"quantity": "barrier", "definition": "No path was found.", "eV": null}, {"quantity": "adsorption energy", "definition": "The energy of the adsorbed complex less that of the reactants apart. It's negative where the gas binds, before it reacts. Only places near the reacting sites were searched.", "eV": {"r²SCAN+rVV10": -0.39, "HSE06-D3(BJ)": -0.46, "rev-vdW-DF2": -0.44, "RPBE": 0.14}, "agreement": "The slab's 3 methods with dispersion agree on the sign, and span 0.07 eV, or 18% of r²SCAN+rVV10's value. RPBE, without dispersion, has the opposite sign to r²SCAN+rVV10.", "zero_point_term_to_add_eV": {"r²SCAN+rVV10": 0.01}}, {"quantity": "reaction energy", "definition": "The energy of the products apart less that of the reactants apart. It's negative where the step releases energy.", "eV": {"r²SCAN+rVV10": -1.96, "HSE06-D3(BJ)": -1.67, "rev-vdW-DF2": -1.68, "RPBE": -2.2}, "agreement": "The slab's 3 methods with dispersion agree on the sign, and span 0.29 eV, or 15% of r²SCAN+rVV10's value. RPBE, without dispersion, has the same sign as r²SCAN+rVV10.", "zero_point_term_to_add_eV": {"r²SCAN+rVV10": 0.01}}], "states": {"about": "All of these are r²SCAN+rVV10's, unless a key names another method. An atom's number is its place in the cell, and a bonded neighbour is any atom within about 1.3 times the sum of the covalent radii, which at a saddle can be a mere contact. Energies count from the surface before the step, with any arriving gas far away. Stiff vibrations are the harmonic ones above 1300 cm⁻¹, of the atoms around the reacting bonds alone. A slab's gap and edges are those of the whole thin slab at its k-points, surface states and underside included, so they aren't the material's own. Those points omit Γ, so they can overstate even the slab's gap, and serve only to compare states. Where a molecule has no bound empty level, its LUMO is a state of its box. The dipole is the whole cell's, and is positive where its positive end is on top. Bader's charges are left out where their basins were doubtful, and on a slab with covalent bonds between like atoms, where their signs can mislead. Hirshfeld's are on another scale, and are usually several times smaller. ", "in_order": [{"state": "the surface before the step", "is": "a minimum", "lengths_Å": {"Ge72–Si46": 2.42}, "stiff_vibrations_per_cm": [2182], "bonded_neighbours_Å": {"Si46": "Si45 2.35, Si37 2.35, Si43 2.35, Ge72 2.42", "Ge72": "Br75 2.32, Br74 2.32, Br73 2.32, Si46 2.42"}, "hirshfeld_charges_e": {"Si46": 0.02, "Ge72": 0.24}, "gap_eV": {"r²SCAN+rVV10": 1.43, "HSE06-D3(BJ)": 1.85}, "band_edges_from_the_vacuum_eV": {"r²SCAN+rVV10": {"highest_filled": -5.66, "lowest_empty": -4.23}, "HSE06-D3(BJ)": {"highest_filled": -5.91, "lowest_empty": -4.06}}, "dipole_e_Å": -0.38}, {"state": "the arriving gas", "is": "a molecule of Br₂", "lengths_Å": {"Br76–Br77": 2.29}, "bonded_neighbours_Å": {"Br76": "Br77 2.29", "Br77": "Br76 2.29"}, "hirshfeld_charges_e": {"Br76": 0.0, "Br77": 0.0}, "homo_lumo_gap_eV": {"r²SCAN+rVV10": 2.64, "HSE06-D3(BJ)": 3.7}}, {"state": "the adsorbed complex", "is": "a minimum off the path, the lowest that was found with the gas whole, which may lie at another site", "energy_eV": -0.39, "lengths_Å": {"Br76–Br77": 2.32, "Br77–Br75": 3.18, "Br77–Br73": 3.79}, "stiff_vibrations_per_cm": [2207], "bonded_neighbours_Å": {"Br73": "Ge72 2.31", "Br75": "Ge72 2.35", "Br76": "Br77 2.32", "Br77": "Br76 2.32"}, "hirshfeld_charges_e": {"Br73": -0.07, "Br75": -0.05, "Br76": 0.0, "Br77": 0.02}, "gap_eV": {"r²SCAN+rVV10": 1.24, "HSE06-D3(BJ)": 1.85}, "dipole_e_Å": -0.43}, {"state": "the surface after the step", "is": "a minimum", "lengths_Å": {"Si46–Br77": 2.26}, "stiff_vibrations_per_cm": [2153], "bonded_neighbours_Å": {"Si46": "Br77 2.26, Si37 2.34, Si45 2.34, Si43 2.34", "Br77": "Si46 2.26"}, "hirshfeld_charges_e": {"Si46": 0.07, "Br77": -0.08}, "gap_eV": {"r²SCAN+rVV10": 1.43, "HSE06-D3(BJ)": 1.85}, "band_edges_from_the_vacuum_eV": {"r²SCAN+rVV10": {"highest_filled": -5.25, "lowest_empty": -3.82}, "HSE06-D3(BJ)": {"highest_filled": -5.5, "lowest_empty": -3.65}}, "dipole_e_Å": -0.12}, {"state": "the leaving gas", "is": "a molecule of GeBr₄", "lengths_Å": {"Ge72–Br76": 2.28}, "bonded_neighbours_Å": {"Ge72": "Br73 2.28, Br76 2.28, Br75 2.28, Br74 2.28", "Br76": "Ge72 2.28"}, "hirshfeld_charges_e": {"Ge72": 0.31, "Br76": -0.08}, "homo_lumo_gap_eV": {"r²SCAN+rVV10": 3.99, "HSE06-D3(BJ)": 4.89}}]}, "structures": {"about": "Positions in Å of the reacting groups and the atoms that hold them, with the vacuum along +z. The minima and saddles are r²SCAN+rVV10's. The slab is periodic in its plane, so two bonded atoms may be printed a cell apart.", "the surface before the step": "Si37 5.79 5.56 13.80; Si43 1.90 5.56 13.80; Si45 3.85 2.19 13.80; Si46 3.85 4.44 14.51; Ge72 3.85 4.43 16.93; Br73 5.67 3.35 17.86; Br74 3.87 6.55 17.86; Br75 2.00 3.39 17.86", "the surface after the step": "Si37 5.78 5.55 13.76; Si43 1.91 5.55 13.76; Si45 3.85 2.20 13.76; Si46 3.85 4.44 14.47; Br77 3.85 4.43 16.73"}, "run_times": ["relaxations with the learned potential PET-MAD and D3(BJ) (75 atoms): 36 s on 8 vCPUs (AMD EPYC).", "r²SCAN+rVV10 relaxation in VASP, with the learned potential PET-MAD choosing the steps, 2 runs (75 atoms): 478 to 625 s each on 16 vCPUs (AMD EPYC).", "r²SCAN+rVV10 single point in VASP, after a rough start in RPBE, 17 runs (72 to 77 atoms): 234 to 2,076 s each on 32 vCPUs (AMD EPYC, Intel Xeon).", "search for the step's paths with the learned potential PET-MAD and D3(BJ), 2 runs (77 atoms): 1,983 to 4,573 s each on 16 vCPUs (AMD EPYC, Intel Xeon).", "starts for a second search with the learned potential PET-MAD and D3(BJ), 2 runs (77 atoms): 129 to 134 s each on 8 vCPUs (Intel Xeon).", "searches for saddles and their ends with a learned potential, and not DFT, 2 runs (77 atoms): 201 to 204 s each on one shared H100.", "r²SCAN+rVV10 relaxation in VASP, with the learned potential PET-MAD choosing the steps, 12 runs (72 to 77 atoms): 232 to 1,349 s each on 32 vCPUs (AMD EPYC, Intel Xeon).", "r²SCAN+rVV10 relaxation of a molecule in VASP, with the learned potential PET-MAD choosing the steps, 3 runs (2 to 5 atoms): 109 to 223 s each on 8 vCPUs (AMD EPYC, Intel Xeon).", "r²SCAN+rVV10 single point of a molecule in VASP, after a rough start in RPBE, 3 runs (2 to 5 atoms): 199 to 624 s each on 8 vCPUs (AMD EPYC, Intel Xeon).", "r²SCAN+rVV10 search for saddles and their ends in VASP, with the learned potential PET-MAD choosing the steps, 2 runs (77 atoms): 18,001 to 20,933 s each on 32 vCPUs (Intel Xeon).", "search for the lowest product with the learned potential PET-MAD and D3(BJ) (77 atoms): 76 s on 16 vCPUs (AMD EPYC).", "first guesses at the step's saddles with the learned potential PET-MAD and D3(BJ) (77 atoms): 212 s on 16 vCPUs (AMD EPYC).", "relaxations with a learned potential, and not DFT (72 atoms): 13 s on one shared H100.", "checks of the proposed structures with the learned potential PET-MAD and D3(BJ) (77 atoms): 28 s on 8 vCPUs (AMD EPYC).", "rev-vdW-DF2 single point of a molecule in VASP, after a rough start in RPBE, 2 runs (2 to 5 atoms): 129 to 1,424 s each on 8 vCPUs (AMD EPYC, Intel Xeon).", "RPBE single point of a molecule in VASP, after a rough start in RPBE, 2 runs (2 to 5 atoms): 41 to 283 s each on 8 vCPUs (AMD EPYC).", "HSE06-D3(BJ) single point of a molecule in VASP, after a rough start in RPBE, 2 runs (2 to 5 atoms): 43 to 54 s each on 8 vCPUs (AMD EPYC, Intel Xeon).", "rev-vdW-DF2 single point in VASP, after a rough start in RPBE, 6 runs (72 to 77 atoms): 250 to 726 s each on 16 vCPUs (AMD EPYC, Intel Xeon).", "RPBE single point in VASP, after a rough start in RPBE, 6 runs (72 to 77 atoms): 121 to 407 s each on 16 vCPUs (AMD EPYC, Intel Xeon).", "HSE06-D3(BJ) single point in VASP, after a rough start in RPBE, 6 runs (72 to 77 atoms): 639 to 7,568 s each on 32 vCPUs (AMD EPYC, Intel Xeon).", "r²SCAN+rVV10 force constants by finite differences in VASP, 6 runs (72 to 77 atoms): 5,093 to 9,739 s each on 32 vCPUs (AMD EPYC, Intel Xeon).", "r²SCAN+rVV10 force constants by finite differences in VASP, 2 runs (2 to 5 atoms): 281 to 904 s each on 8 vCPUs (AMD EPYC).", "search for open lines to the bond with the learned potential PET-MAD and D3(BJ) (77 atoms): 499 s on 16 vCPUs (AMD EPYC)."]}